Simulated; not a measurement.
{"formula": "Cs2TlGaCl6", "space_group": "Fm-3m", "property": "orbital make-up of the electronic states", "method": {"name": "r²SCAN+rVV10, with Löwdin's projections of the states", "program": "our DFT code", "known_error": "In our tests on 61 crystals, our DFT code and VASP agreed within 0.05 eV on a centre and 1 point on a share nine times in ten, but another choice of orbitals often changes a share by 10 to 60% of itself, and typically moves a centre by 0.1 eV, or by 0.3 for an early metal's d and 0.7 for a metal's p."}, "notes": ["Our DFT code projects the states on free atoms' orbitals, made orthogonal by Löwdin's method, and our own script averages over energy, so counts and shares are approximate.", "A shell's centre is the mean energy of the middle 80% of its filled states, over all its element's atoms, and its marks are the means around their 10% and 90% points. Its count includes its share of the bonds, so a formally empty shell has one too.", "Energies are from the valence-band top, and states are counted down to −17 eV. A shell may have gaps between its marks, so its centre is a mean and needn't be a level. Weight in a distant band can pull a mark far out, and the centre too.", "The shares of the highest filled and the lowest empty state are means over any states that are degenerate with them. Those within 0.3 eV can differ, since a flatter band nearby can outweigh that state.", "The rest of the states lies in shells that aren't named, such as most elements' outer s, or in no orbital, as between the atoms. Most metals' empty p shells aren't projected on, so their neighbours' counts and shares take in part of that weight.", "The empty d shell of Cs isn't projected on, so the other atoms' shares take in part of that weight.", "These states are calculated without spin–orbit coupling, which would split Cs 5p and Tl 6p.", "The remaining notes are on the crystal's structure and ground state.", "Without spin–orbit coupling, the gap in r²SCAN+rVV10 of a halide of Tl or Pb is typically about 10% too narrow."], "structure": {"cell": {"a": 10.703}, "sites": [["Cs", "8c", 0.25, 0.25, 0.25], ["Tl", "4a", 0, 0, 0], ["Ga", "4b", 0.5, 0.5, 0.5], ["Cl", "24e", 0.2785, 0, 0]], "relaxed_in": "r²SCAN+rVV10", "starting_structure": "a calculated one from the Open Quantum Materials Database"}, "values": {"filled_shells": {"Cs 5p": {"electrons_per_atom": 6.0, "centre_eV": -7.04, "lower_mark_eV": -7.1, "upper_mark_eV": -7.0}, "Tl 6s": {"electrons_per_atom": 1.9, "centre_eV": -3.1, "lower_mark_eV": -5.7, "upper_mark_eV": -0.2}, "Tl 6p": {"electrons_per_atom": 0.9, "centre_eV": null, "lower_mark_eV": null, "upper_mark_eV": -1.8}, "Ga 4s": {"electrons_per_atom": 0.9, "centre_eV": -7.95, "lower_mark_eV": -15.3, "upper_mark_eV": -4.7}, "Ga 4p": {"electrons_per_atom": 1.6, "centre_eV": null, "lower_mark_eV": null, "upper_mark_eV": -3.0}, "Cl 3p": {"electrons_per_atom": 5.5, "centre_eV": -2.12, "lower_mark_eV": -4.3, "upper_mark_eV": -1.1}}, "shares_within_0.3_eV_of_the_valence_band_top_percent": {"Cl 3p": 58, "Tl 6s": 37, "Ga 4p": 2, "the rest": 3}, "shares_within_0.3_eV_of_the_conduction_band_bottom_percent": {"Ga 4s": 36, "Tl 6p": 28, "Cl 3p": 21, "the rest": 14}, "shares_of_the_highest_filled_state_percent": {"Cl 3p": 60, "Tl 6s": 36, "Ga 4s": 1, "the rest": 2}, "shares_of_the_lowest_empty_state_percent": {"Ga 4s": 36, "Tl 6p": 31, "Cl 3p": 19, "the rest": 14}}, "ground_state": {"method": "r²SCAN+rVV10", "program": "our DFT code", "energy_above_hull_meV_per_atom": 31, "magnetic_order": "none"}, "notes_on_the_results": {"notes": ["Part of Tl 6p lies far down, among the s bands, which pull its lower mark down to −14.8 eV, and can pull its centre too, which comes out at −5.78 eV, so neither is given as a value.", "Part of Ga 4p lies far down, among the s bands, which pull its lower mark down to −14.6 eV, and can pull its centre too, which comes out at −8.25 eV, so neither is given as a value.", "The highest energy at which Cs 5p holds most of the states is −6.96 eV, and the next band begins 0.05 eV above that."]}, "run_times": {"this_property": ["Our DFT code, r²SCAN+rVV10 single point with density of states (10 atoms, 4×4×4 k-mesh, 9×9×9 k-mesh for the density of states): 12 s on 16 vCPUs (Intel Xeon)."]}}